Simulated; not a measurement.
{"formula": "K4U3NbO12", "space_group": "Im-3m", "property": "effective masses", "method": {"name": "r²SCAN+U without spin–orbit coupling or phonons, as the bare bands' conductivity masses, averaged over each edge's carriers at 300 K", "program": "The DFT code and BoltzTraP2 26.3.1"}, "notes": ["The distance to the next band is the least at one k-point, among the states within 0.1 eV of the edge.", "The moments are held in their order, which a real crystal may have lost at 300 K. Another order, even of nearly the same energy, can halve or double a heavy mass.", "Values are capped at 50 mₑ. A heavier mass is only rough, and the interpolation's noise can make it far too light.", "The calculated cell is nearly 8 copies of a smaller one. That folds the bands, so the next band can be the same one, brought from another wavevector.", "These masses can depend strongly on the U, and with the same U two codes differed by a quarter in one of our tests. Real carriers in such a crystal may hop as small polarons, which are left out.", "In reality an actinide's 5f bands are much changed by spin–orbit coupling and by correlation, which are left out, so the figures for any edge that is made of them are only a rough guide.", "The remaining notes are on the crystal's structure and ground state.", "The ground state's moments on uranium are the spins alone, without the orbital moments that spin–orbit coupling brings. The real moments on uranium, and their order, may be quite different, or they may vanish.", "In our tests on UO₂, CeO₂ and CeF₃, the gap in r²SCAN+U was about 1 to 3 eV too narrow (against the measured gaps in Chen and Kaltsoyannis, J. Phys. Chem. C 126, 11426, 2022; Lukens et al., Chemical Science, 2023; and Itoh et al., Journal of Luminescence, 2009).", "With spin–orbit coupling a gap in r²SCAN+U is usually too narrow, so it needn't be nearer the real one than the gap without.", "r²SCAN+U can choose the wrong magnetic order, or give one to a crystal that really has none."], "caution": "Some of these results are doubtful; see the notes after them.", "values": {"electron_mass_mₑ": 4.5, "electron_density_of_states_mass_mₑ": 11, "effective_density_of_conduction_states_at_300_K_per_cm3": 9.6e+20, "distance_to_the_next_conduction_band_of_its_spin_eV": 0.0, "hole_mass_mₑ": "over 50", "hole_density_of_states_mass_mₑ": 49, "effective_density_of_valence_states_at_300_K_per_cm3": 8.5e+21, "distance_to_the_next_valence_band_of_its_spin_eV": 0.0}, "structure": {"cell": {"a": 8.464}, "sites": [["K", "8c", 0.25, 0.25, 0.25], ["U", "6b", 0, 0.5, 0.5], ["Nb", "2a", 0, 0, 0], ["O", "12d", 0.25, 0, 0.5], ["O", "12e", 0.2391, 0, 0]], "relaxed_in": "r²SCAN+U (U = 1 eV on uranium)", "starting_structure": "a calculated one from the Alexandria database"}, "ground_state": {"method": "r²SCAN+U", "program": "dft", "energy_above_hull_meV_per_atom": 22, "magnetic_order": "antiferromagnetic"}, "notes_on_the_results": {"notes": ["Holes: 3300 mₑ in all directions. Their density-of-states mass, with all bands and valleys, is 48.5 mₑ. Two bands of one spin meet at the edge, to within 5 meV.", "The remaining notes are on the crystal's structure and ground state.", "The ground state's band edges weren't searched for again with spin–orbit coupling, so its gap with that may be too wide."], "on_the_method": {"known_error": "We have no test on magnets or on bands as narrow as its electrons' and holes', whose masses depend strongly on the functional and the U, and whose real carriers often hop as small polarons."}}, "run_times": {"this_property": ["r²SCAN+U single point with band energies, 7 runs (40 atoms, 108 k-points, spin-polarised): from 55 s (bands at 10 k-points) to 7.0 min (bands at 160 k-points) on 16 vCPUs, summing to 28 min.", "BoltzTraP2, band interpolation and Boltzmann transport (40 atoms, 38 bands, 88 irreducible k-points): 8 s on 4 vCPUs (AMD EPYC).", "Together these used 7.5 vCPU-hours."]}}